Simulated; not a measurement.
{"formula": "KBS4O12Cl4", "space_group": "Cc", "property": "Pockels effect", "method": {"name": "r²SCAN perturbation theory for χ⁽²⁾, the Raman tensors, the Born charges and the vibrations at Γ, in a clamped cell at 0 K and at low optical frequency", "program": "The DFT code, with our own scripts for combining those by Veithen, Gonze and Ghosez's formula", "known_error": "In our tests of χ⁽²⁾, from which the electrons' part follows, on 17 crystals with gaps over 1.5 eV in r²SCAN, a main entry was typically 15% from the one measured with infrared light and at worst 3 times it, in NaNO₂, and small entries were far rougher."}, "notes": ["The electrons' response keeps r²SCAN's own gap, which is about 5.4 eV on its k-mesh, though a mesh can miss the band edges. The electrons' part of r doesn't rest on the vibrations, and is given for its own best directions.", "Here x lies along a, and z is normal to a and b.", "The remaining notes are on the crystal's structure and ground state.", "The gap in r²SCAN is typically 20 to 30% too narrow, by our tests."], "structure": {"cell": {"a": 8.198, "b": 20.375, "c": 10.547, "beta": 108.9}, "sites": [["K", "4a", 0.0039, 0.0834, 0.0042], ["B", "4a", 0.0678, 0.3792, 0.9044], ["S", "4a", 0.1638, 0.3514, 0.6902], ["S", "4a", 0.3415, 0.0204, 0.3581], ["S", "4a", 0.3576, 0.4082, 0.1045], ["S", "4a", 0.4071, 0.2242, 0.4675], ["Cl", "4a", 0.0695, 0.1461, 0.6269], ["Cl", "4a", 0.1645, 0.246, 0.3521], ["Cl", "4a", 0.4298, 0.1751, 0.0608], ["Cl", "4a", 0.4723, 0.0465, 0.7881], ["O", "4a", 0.1126, 0.3986, 0.7859], ["O", "4a", 0.2183, 0.3608, 0.0199], ["O", "4a", 0.235, 0.0565, 0.2457], ["O", "4a", 0.2439, 0.2936, 0.7576], ["O", "4a", 0.2652, 0.0136, 0.9428], ["O", "4a", 0.2453, 0.39, 0.6153], ["O", "4a", 0.3407, 0.4155, 0.2343], ["O", "4a", 0.3687, 0.4652, 0.029], ["O", "4a", 0.4004, 0.1895, 0.5829], ["O", "4a", 0.4555, 0.1782, 0.3689], ["O", "4a", 0.4866, 0.064, 0.4475], ["O", "4a", 0.5045, 0.2835, 0.4829]], "relaxed_in": "r²SCAN", "starting_structure": "a calculated one from the Materials Project"}, "values": {"largest_r_pm_per_V": null, "largest_n3r_pm_per_V": null, "largest_n3r_over_the_permittivity_along_the_field_pm_per_V": null, "largest_electrons_part_pm_per_V": 0.28, "refractive_indices_for_light_polarised": {"at θ = 22° from z and φ = 180° from x": 1.463, "along b": 1.469, "at θ = 68° from z and φ = 0° from x": 1.511}}, "ground_state": {"method": "r²SCAN", "program": "dft", "energy_above_hull_meV_per_atom": 5, "magnetic_order": "none"}, "notes_on_the_results": {"notes": ["No r is given. A polar vibration, at 8i cm⁻¹, is too near zero to tell whether the crystal would distort, since for such a vibration a real frequency under 25 cm⁻¹ can't be told from an imaginary one. That vibration's kinetic energy is 60% Cl, 28% O and 12% S."]}, "run_times": {"this_property": ["r²SCAN DFPT Raman tensors and χ⁽²⁾ with their ground state (44 atoms, 2×2×2 k-mesh, 18-point k-mesh for the density and further k-points of its own for the field's response): 4.3 min on 16 vCPUs (Intel Xeon).", "r²SCAN DFPT Γ-point phonons, permittivity and Born charges with their ground state (44 atoms, 12 k-points, further k-points of its own for the field's response): 5.8 min on 16 vCPUs (Intel Xeon).", "Together these used 2.7 vCPU-hours."]}}